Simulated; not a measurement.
{"formula": "Y2RhCu2", "space_group": "C2/m", "property": "Bader charges", "method": {"name": "r²SCAN, with Bader's analysis of the density", "program": "our DFT code", "known_error": "In our tests on over 100 crystals, our DFT code's and VASP's mean charges of an element differed by 0.01 e in the median, and by about 0.3 e at most, in perchlorates, where our DFT code's match a calculation with all the electrons."}, "notes": ["Sites are numbered by element in the order of the structure's list, and are given only where an element's atoms differ by 0.05 e or more.", "A Bader charge is not an oxidation state: in a salt it's usually smaller, and in an alloy it also counts how the atoms share the space.", "Our own script averages the atoms' charges, and gives any maximum of the density on a bond between two like atoms of a non-metal or metalloid to those atoms.", "Electrons between the atoms, as in an electride, count as an atom's unless the density has a maximum there."], "values": {"mean_charges_e": {"Y": 1.61, "Rh": -1.46, "Cu": -0.88}, "charges_of_unlike_sites_e": {"Y1": 1.64, "Y2": 1.57, "Cu1": -0.55, "Cu2": -1.21}, "mean_basin_volumes_Å3": {"Y": 16.4, "Rh": 24.1, "Cu": 20.6}}, "structure": {"cell": {"a": 9.956, "b": 3.987, "c": 10.791, "beta": 113.55}, "sites": [["Y", "4i", 0.0166, 0, 0.3419], ["Y", "4i", 0.1966, 0, 0.1221], ["Rh", "4i", 0.2861, 0, 0.6765], ["Cu", "4i", 0.3599, 0, 0.4488], ["Cu", "4i", 0.48, 0, 0.1068]], "relaxed_in": "r²SCAN", "starting_structure": "a calculated one from the Alexandria database"}, "ground_state": {"method": "r²SCAN", "program": "our DFT code", "energy_above_hull_meV_per_atom": 60, "magnetic_order": "none"}, "run_times": {"this_property": ["Our DFT code, r²SCAN single point with Bader charges (10 atoms, 540 k-points): 26 s on 16 vCPUs (AMD EPYC)."]}}